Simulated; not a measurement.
{"formula": "Y5Pd4Si6", "space_group": "Immm", "property": "optical response and colour of a metal", "method": {"name": "r²SCAN", "program": "dft", "known_error": "In our tests on 21 metals, its reflectance near 633 nm missed the measured one by 4 percentage points in the median, but by 19 to 28 in copper, TiN and AuAl₂, and in an earlier test by 38 in VN."}, "notes": ["The spectrum is that of independent particles, without local fields or spin–orbit coupling. The free electrons' damping isn't calculated, but taken as 0.1 eV. The transitions between bands are smeared by 0.1 eV, and their lifetimes, which would smooth peaks and dips, are left out.", "A reflectance is a flat surface's at normal incidence, and the colour is that of its mirror reflection in daylight. They and ε are means over polarisations. The film is free-standing and has that mean ε, and the sunlight is AM1.5G. The sphere is far smaller than the wavelength, and a value for a range is a mean over photon energy.", "The lowest plasmon is taken as the first energy at which ε₁ rises through zero with an ε₂ under 2, or under 5 if that zero is sharp. The strongest peak of energy loss can lie far higher. Over 8 eV ε₁ often grazes zero, so the plasmon can be many eV wide, and another zero could have counted. Its energy hasn't been tested against measurement."], "structure": {"cell": {"a": 4.176, "b": 9.643, "c": 14.01}, "sites": [["Y", "2a", 0, 0, 0], ["Y", "4h", 0, 0.1783, 0.5], ["Y", "4i", 0, 0, 0.276], ["Pd", "8l", 0, 0.2652, 0.1673], ["Si", "4j", 0.5, 0, 0.4143], ["Si", "8l", 0, 0.3747, 0.3463]], "relaxed_in": "r²SCAN", "starting_structure": "a guess, made by putting other elements into another crystal's structure, and relaxing or resizing it with learned potentials"}, "values": {"unscreened_plasma_energy_of_free_electrons_eV": 2.27, "least_unscreened_plasma_energy_over_polarisations_eV": 1.47, "polarisation_of_plasmon_and_onset": "along a", "lowest_plasmon_eV": 15.95, "interband_onset_eV": null, "reflectance_percent": {"450 nm": 46, "550 nm": 46, "633 nm": 45, "650 nm": 46}, "permittivity_at_633_nm": {"ε1": 7.7, "ε2": 17}, "interband_ε2": {"0.5 eV": 34, "0.75 eV": 26, "1 eV": 23, "1.25 eV": 19, "1.5 eV": 18, "2 eV": 17, "3 eV": 13, "5 eV": 8.9}, "colour_CIELAB": {"L*": 74, "a*": 0, "b*": 0, "C*": 0}, "sunlight_absorbed_by_an_opaque_piece_percent": 52, "daylight_through_a_10_nm_film_percent": 26, "width_of_hyperbolic_range_eV": 0.0, "absorption_of_a_small_sphere_in_water_um2_per_um3": {"400 to 700 nm": 13, "700 to 1350 nm": 5.4}, "mean_interband_ε2_from_800_to_2500_nm": 23}, "ground_state": {"method": "r²SCAN", "program": "dft", "energy_above_hull_meV_per_atom": 0, "magnetic_order": "none"}, "notes_on_the_results": {"notes": ["The free electrons' plasma energy is 2.27 eV (2.9 along a, 2.2 along b and 1.5 along c). The plasmon is given for light polarised along a, where the crystal conducts best. That polarisation's ε₁ first rises through zero at 0.57 eV, but with an ε₂ of 36 that is too damped to count as a plasmon. The lowest zero that is sharp, or has little loss, is the plasmon at 15.95 eV.", "For light polarised along a, the ε₂ of the transitions between bands is already over 1 at 0.3 eV, the lowest energy that is looked at, so no onset is given. A clear window, in which it stays under 1 just above the plasmon, is looked for only where the plasmon lies under 5 eV.", "At 633 nm, depending on the polarisation, it reflects 46% along a, 48% along b and 43% along c, a contrast of 5 points.", "The absorption of a small sphere of it in water has no strong, clear peak between 0.5 and 5 eV, but rises to 51 μm² per μm³ by 5 eV. The sphere's plasmon needs ε₁ near −3.5 and a small ε₂.", "From 3.60 eV to 3.99 eV, ε₁ is negative for one polarisation and positive for another, and that is the widest of several such stretches. But to count as hyperbolic it has to be larger in size than ε₂ in both, and no such range is 0.05 eV wide. Within that stretch it comes nearest at 3.79 eV, where ε is 1.1 + 11i along a, −1.3 + 13i along b and −0.57 + 12i along c."]}, "run_times": {"this_property": ["r²SCAN single point with independent-particle optics (15 atoms, 225 k-points, 203 bands, k·p interpolation between the k-points): 2.9 min on 4 vCPUs (AMD EPYC)."]}}